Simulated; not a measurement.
{"formula": "Ir2Ga2Si", "space_group": "P-3m1", "property": "relaxed structure and formation energy", "method": {"name": "r²SCAN", "program": "our DFT code", "known_error": "On alloys and other crystals with few anions or none in our tests, it missed measured formation enthalpies by 0.05 eV per atom and volumes by 1.5% on average. Its competing phases and elements may have used any of our builds. Put on one zero, their energies agreed within 0.13 meV per atom in nine of ten, but about one magnetic run in fifty ended in another state."}, "notes": ["A learned potential took the relaxation's first steps, and DFT finished it. No distortion of lower symmetry was looked for, except any that an order of spins or orbitals brings, so the crystal may be unstable against one.", "The values with spin–orbit coupling rest on a further run, with no atom moved. All the others leave it out. In our tests on six compounds, our DFT code and VASP differed by 0.01 eV per atom on average in the coupling's effect on the formation energy.", "The hull is built from a list of measured and predicted phases of these elements, in the same method. Most of those were relaxed by a learned potential and then loosely by DFT, which in a few left the potential's cell as it was.", "In our tests the cohesive energies of 22 transition metals missed by 0.4 eV per atom on average, and a compound carries its elements' errors in proportion.", "The states at the Fermi level are averaged over about 0.1 eV.", "The formation energy is relative to fcc Ir, α-Ga and diamond Si.", "Our list of phases has no other structure of this formula, so none was compared."], "values": {"formation_energy_eV_per_atom": -0.493, "energy_above_hull_meV_per_atom": 100, "cohesive_energy_eV_per_atom": 5.41, "band_gap_eV": 0.0, "states_at_fermi_level_per_eV_per_atom": 0.38, "unenhanced_sommerfeld_coefficient_mJ_per_K2_per_mol_of_atoms": 0.89, "density_g_per_cm3": 12.08, "volume_Å3_per_atom": 15.18, "magnetic_order": "none", "formation_energy_with_spin_orbit_eV_per_atom": -0.476, "band_gap_with_spin_orbit_eV": 0.0, "states_at_fermi_level_with_spin_orbit_per_eV_per_atom": 0.39, "dimensions_of_bonding": 3, "is_polar": false, "nearest_neighbours_Å": {"Ir–Si": 2.47, "Ir–Ga": 2.54}, "neighbours": {"Ir": "3 Si at 2.47 Å, 5 Ga (1 at 2.54, 3 at 2.62 and 1 at 2.82 Å) and 3 Ir at 2.85 Å", "Ga": "5 Ir (1 at 2.54, 3 at 2.62 and 1 at 2.82 Å), 3 Ga at 2.70 Å and 3 Si at 3.08 Å", "Si": "6 Ir at 2.47 Å and 6 Ga at 3.08 Å"}, "lowest_mixture_of_other_formulas": [{"formula": "Ir3Ga5", "space_group": "P-4n2", "share_of_atoms": 0.356, "formation_energy_eV_per_atom": -0.517, "structure_is_from": "the Materials Project"}, {"formula": "IrSi", "space_group": "Pnma", "share_of_atoms": 0.356, "formation_energy_eV_per_atom": -0.731, "structure_is_from": "the Materials Project"}, {"formula": "Ir4Ga8Si", "space_group": "I4_1/acd", "share_of_atoms": 0.289, "formation_energy_eV_per_atom": -0.514, "structure_is_by_analogy": true}], "energy_above_that_mixture_meV_per_atom": 100}, "structure": {"cell": {"a": 4.04, "c": 5.368}, "sites": [["Ir", "2d", "1/3", "2/3", 0.1525], ["Ga", "2d", "1/3", "2/3", 0.6265], ["Si", "1a", 0, 0, 0]], "relaxed_in": "r²SCAN", "before_relaxation": {"source": "a calculated one from the Alexandria database", "space_group": "P-3m1", "cell": {"a": 4.091, "c": 5.395}, "sites": [["Ir", "2d", "1/3", "2/3", 0.151], ["Ga", "2d", "1/3", "2/3", 0.6274], ["Si", "1a", 0, 0, 0]]}}, "notes_on_the_results": {"notes": ["No lower state came from starting with parallel spins."]}, "run_times": {"relaxation_and_ground_state": ["The learned potential PET-MAD, first guess at the structure, which DFT may not use (5 atoms): 15 s on 4 vCPUs (AMD EPYC).", "Our DFT code, r²SCAN single point, 5 runs (5 atoms): from 5 s (144 k-points, spin-polarised) to 9 s (1,152 k-points) on 4 vCPUs, summing to 32 s.", "Our DFT code, r²SCAN relaxation (5 atoms, 486 k-points, 6 steps): 11 s on 4 vCPUs (AMD EPYC).", "Our DFT code, r²SCAN single point with band energies (5 atoms, 800 k-points, bands at 325 k-points): 11 s on 4 vCPUs (AMD EPYC).", "Our DFT code, r²SCAN single point with density of states (5 atoms, 288 k-points, 2,304-point k-mesh for the density of states): 11 s on 4 vCPUs (Intel Xeon).", "Our DFT code, r²SCAN+SOC single point with density of states (5 atoms, 288 k-points, 2,304-point k-mesh for the density of states): 10 s on 16 vCPUs (AMD EPYC).", "Together these used 8.0 vCPU-minutes."]}}